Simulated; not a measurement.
{"title": "Co-reactant's ligand exchange, on α-cristobalite SiO₂(101) with 4.9 single silanols per nm²: first WF₆ binds at O–H and loses F as HF; and in this step tBuOH replaces the grafted group's F with OtBu, releasing HF", "sort": "co-reactant's ligand exchange", "process": "Steps of this sort occur in a co-reactant's half-cycle of atomic layer deposition. These molecules and this surface are one of many combinations that were calculated for comparison, and need not be a working process.", "equation": "O–WF₅* + tBuOH → O–WF₄(OtBu)* + HF", "notation": "A star marks what is bound to the surface. The atoms before a grafted atom count the surface's hydrogens that its ligands have taken, and it may be bonded to more.", "surface": "α-cristobalite SiO₂(101) with 4.9 single silanols per nm², carrying the product of O–H* + WF₆ → O–WF₅* + HF. Its W atom is bonded to one O of the face's own", "molecules": ["WF₆, tungsten hexafluoride", "tBuOH, tert-butanol", "HF, hydrogen fluoride"], "series": [{"series": "on α-cristobalite SiO₂(101) with 4.9 single silanols per nm²: first WF₆ binds at O–H and loses F as HF; and in this step HY replaces the grafted group's F with Y, releasing HF", "what_changes": "the molecule HY", "here": "tBuOH"}], "method": {"slab": "The slab was cut from the bulk crystal, with two sheets of tetrahedra. Its lowest layers are held at the bulk's places, and their cut bonds are capped with H. Its top was annealed with the learned potential PET-MAD-S 1.6, and r²SCAN+rVV10 then chose among several forms. The cell has r²SCAN+rVV10's own lattice constants. For this record DFT relaxed all but the 40 held atoms of the slab's 117 (WSi₃₂H₁₅O₆₄F₅), in a periodic cell of 12.86 by 12.86 Å at 99° (1.63 nm²) that is 27.5 Å high. Any DFT that went into making the slab beforehand, as for its lattice constants, was done in our DFT code, another plane-wave PAW code.", "dft": "Plane-wave PAW DFT in VASP 6.6.1, with a cutoff of 500 eV, the Γ point alone, Gaussian smearing of 0.01 eV and a dipole correction. Each gas is one molecule in a box, at the same cutoff. The PAW datasets are VASP's C_GW_new, F_GW_new, H_GW, O_GW_new, Si and W_sv_GW, whose projectors are applied in real space on slabs. Structures were converged on r²SCAN+rVV10's own forces, to 0.03 eV/Å unless a doubt says otherwise, by our optimiser, in which a learned potential only chooses the next point. Each energy is then a single point from a fresh start, with its total moment held at a whole number. Where a closed shell on a slab had orbitals that polarise easily, or a narrow gap, a start with opposed moments was tried too, and a triplet if that won, if the gap was narrow or, in r²SCAN+rVV10, if one atom had filled and empty levels close together. A molecule with a small gap was tried at other total moments. Other methods began from r²SCAN+rVV10's moments, and on a slab kept an open shell's total. The lowest state is given, and that search can miss a lower one. The values in HSE06-D3(BJ), rev-vdW-DF2 and RPBE are such single points on r²SCAN+rVV10's structures, and not those methods' own minima or saddles. RPBE has no dispersion term, so can put a state that dispersion binds, as it does a large adsorbed molecule, far too high. Short launches in RPBE start each run, seed its spins, and print the charges of r²SCAN+rVV10's orbitals, which they then hold still. Their energies and forces, of which VASP can warn, aren't used.", "search": "Paths were searched with the potential PET-MAD (PET-MAD-S 1.6, learned from r²SCAN without spin), with D3(BJ) added. From 8 choices of reacting atoms it relaxed 286 poses with the bonds half made, tried to climb from 33 of them to saddles, and drove the bonds from 20 other starts, and found 33 paths, repeats included. The choices were of these sorts: at the grafted W, with the molecule's hydrogen going straight to the F; at the grafted W, with the molecule's proton passed on by an OH bonded to one Si. A second learned potential made 191 further searches for saddles and relaxed 200 poses of the adsorbed gas. The path that is given began as the second potential's proposal. 9 of the lowest paths were then tried in DFT. The record gives one that runs downhill from the gas if there is one, and otherwise the lowest, preferring those without side reactions. Each saddle has a negative curvature in DFT, and was followed down on both sides. A lower path, or another reaction altogether, may exist. Any barrier between the gas and the path's start wasn't searched for in DFT.", "clusters": "A value “on a cluster” is the slab's in HSE06-D3(BJ), plus the named method's less HSE06-D3(BJ)'s on C4H11F5O2W, which is cut from each structure around the reacting atoms, with H on its 1 cut bonds. A gas is its own cluster. Those runs are PySCF's, all-electron and scalar-relativistic (X2C), with density fitting and no counterpoise correction. The functionals are in x2c-TZVPPall with added diffuse functions, and the VV10 and rVV10 terms are evaluated on densities that were converged without them. Whatever the cluster leaves out, such as most of a molecule's binding by dispersion, stays the hybrid's. As a test of the cut, the change from r²SCAN+rVV10 to HSE06-D3(BJ) in the barrier differs by 0.05 eV between cluster and slab, or 4% of that value. In six other cases, ωB97M-V's values on a cluster lay a mean 0.07 eV (6%) from its values on the whole slab in our DFT code, mostly binding more, and 0.19 eV (25%) for one adsorption.", "zero_point_terms": "They are harmonic, from the vibrations of 10 atoms at and around the reacting bonds, with all the others held. Each is for r²SCAN+rVV10's own states, and needn't suit a method whose value is between others. None is given for a value whose free molecule isn't wholly among those atoms. DFT's are from central differences of 0.03 Å, which soften the turning of an X–H, so that a free H₂'s or HF's reads up to about 200i cm⁻¹. "}, "known_errors": ["This sort of step missed our check against measurements. Against 4 measured apparent activation energies, of silanes with silica's OH and of water with Al–CH₃, with zero-point terms added, r²SCAN+rVV10 was off by 0.27 eV on average (31% of their mean size), and too low in 2. On the same structures the error was 0.26 eV (30%) in HSE06-D3(BJ), 0.28 eV (33%) in rev-vdW-DF2, 0.48 eV (56%) in RPBE. Of 5 differences over 0.3 eV between those cases, r²SCAN+rVV10 had the right sign in 3, and was off by 0.45 eV (55%) on average. One reference was measured in supercritical CO₂, and one is our slope through two measured rates. No barrier of a metal precursor, or on a nitride, was checked. As a rough test of energies, one molecule's ligand exchanges in r²SCAN+rVV10 released this share of a whole cycle's measured heat, which includes the film's condensation: 72% for Al₂O₃. These checks, and any counts of repeated searches, are from calculations in our DFT code, another code. On our DFT code's structures for 81 cases, VASP's barriers and energies differed from that code's by a mean 0.016 eV in r²SCAN+rVV10 (1.4% of their mean size), by 0.009 eV or less in HSE06-D3(BJ) and RPBE (under 1%), and by 0.031 eV in rev-vdW-DF2 (3%). In the 38 quickest of 64 cases that were repeated whole, r²SCAN+rVV10's values differed by a median 0.013 eV (1%). But three of those searches ended with another path or site, and had values up to fourfold, or 1.5 eV, apart.", "In 97 random steps of this kind, searched with one potential, a second search with twice the tries found a path more than 0.1 eV lower, or one with no barrier, in 16, where barriers averaged 0.9 eV. Three slower ones hadn't ended, and neither search can find a mechanism that wasn't among its routes.", "In our DFT code, a finer k-mesh moved barriers and reaction energies by under 0.01 eV on average (under 1%), and by 0.17 eV at most.", "Energies are electronic ones, extrapolated to no smearing, with no zero-point, thermal or entropy terms and no spin–orbit coupling. They hold for this slab and coverage, and the slab's size wasn't varied for this case."], "doubts": ["Some of these results are doubtful; see the notes after them."], "reacting_bonds": {"site_and_mechanism": "at the grafted W, with the molecule's hydrogen going straight to the F", "bonds_to_form": ["H132–F116", "W112–O122"], "bonds_to_break": ["O122–H132"], "bonds_free_to_break_or_stay": ["W112–F116"]}, "outcome": "One saddle was found on the path.", "values": [{"quantity": "barrier", "definition": "The energy of the saddle less that of the adsorbed complex. The path itself starts 0.42 eV above the latter, and no barrier between those two was calculated.", "eV": {"r²SCAN+rVV10": 1.06, "HSE06-D3(BJ)": 1.26, "rev-vdW-DF2": 1.1, "RPBE": 1.56, "ωB97M-V on a cluster": 1.25}, "agreement": "The slab's 3 methods with dispersion span 0.20 eV, or 19% of r²SCAN+rVV10's value.", "zero_point_term_to_add_eV": {"r²SCAN+rVV10": -0.1}}, {"quantity": "saddle's energy from the gas", "definition": "The energy of the saddle less that of the reactants apart. It's negative where the saddle lies below the gas's level.", "eV": {"r²SCAN+rVV10": 0.05, "HSE06-D3(BJ)": 0.26, "rev-vdW-DF2": 0.16, "RPBE": 1.33, "ωB97M-V on a cluster": 0.25}, "agreement": "The slab's 3 methods with dispersion agree on the sign, and span 0.21 eV. RPBE, without dispersion, has the same sign as r²SCAN+rVV10."}, {"quantity": "reverse barrier", "definition": "The energy of the saddle less that of the path's end.", "eV": {"r²SCAN+rVV10": 0.71, "HSE06-D3(BJ)": 0.88, "rev-vdW-DF2": 0.75, "RPBE": 0.98, "ωB97M-V on a cluster": 0.84}, "agreement": "The slab's 3 methods with dispersion span 0.17 eV, or 24% of r²SCAN+rVV10's value.", "zero_point_term_to_add_eV": {"r²SCAN+rVV10": -0.01}}, {"quantity": "adsorption energy", "definition": "The energy of the adsorbed complex less that of the reactants apart. It's negative where the gas binds, before it reacts. Only places near the reacting sites were searched.", "eV": {"r²SCAN+rVV10": -1.01, "HSE06-D3(BJ)": -1.01, "rev-vdW-DF2": -0.94, "RPBE": -0.23, "ωB97M-V on a cluster": -1.0}, "agreement": "The slab's 3 methods with dispersion agree on the sign, and span 0.07 eV, or 7% of r²SCAN+rVV10's value. RPBE, without dispersion, has the same sign as r²SCAN+rVV10."}, {"quantity": "reaction energy", "definition": "The energy of the products apart less that of the reactants apart. It's negative where the step releases energy. The surface after was relaxed from this path's end, and may not be in its lowest form.", "eV": {"r²SCAN+rVV10": -0.48, "HSE06-D3(BJ)": -0.59, "rev-vdW-DF2": -0.51, "RPBE": 0.09, "ωB97M-V on a cluster": -0.53}, "agreement": "The slab's 3 methods with dispersion agree on the sign, and span 0.11 eV, or 23% of r²SCAN+rVV10's value. RPBE, without dispersion, has the opposite sign to r²SCAN+rVV10."}, {"quantity": "reaction energy before anything leaves", "definition": "The energy of the path's end less that of the reactants apart.", "eV": {"r²SCAN+rVV10": -0.66, "HSE06-D3(BJ)": -0.62, "rev-vdW-DF2": -0.59, "RPBE": 0.35, "ωB97M-V on a cluster": -0.59}, "agreement": "The slab's 3 methods with dispersion agree on the sign, and span 0.07 eV, or 11% of r²SCAN+rVV10's value. RPBE, without dispersion, has the opposite sign to r²SCAN+rVV10."}, {"quantity": "desorption energy of what leaves", "definition": "The energy of the products apart less that of the path's end. It includes the surface's relaxation afterwards, and no barrier to it was searched for.", "eV": {"r²SCAN+rVV10": 0.18, "HSE06-D3(BJ)": 0.03, "rev-vdW-DF2": 0.08, "RPBE": -0.26, "ωB97M-V on a cluster": 0.06}, "agreement": "The slab's 3 methods with dispersion agree on the sign, and span 0.15 eV, or 83% of r²SCAN+rVV10's value. RPBE, without dispersion, has the opposite sign to r²SCAN+rVV10.", "zero_point_term_to_add_eV": {"r²SCAN+rVV10": -0.04}}], "rate_constants": {"about": "log₁₀ of rates in s⁻¹ over one saddle at one site, by harmonic transition-state theory. Each takes its method's energies, and r²SCAN+rVV10's quantum vibrations of the atoms that the zero-point terms cover, with those under 50 cm⁻¹ raised to that. The spread is that of the methods with dispersion. It isn't the whole error, since tunnelling, other paths, anharmonic motion and the other atoms' entropy are left out. None is given where a barrier is too low for the theory, or from a molecule that the method binds by under 3kT. They haven't been checked against measurements, and aren't rates of growth or etching.", "tables": [{"of": "From the adsorbed complex over the saddle. The molecule can desorb instead, so this doesn't rank gases by how readily they react.", "rates": [{"celsius": 100, "log10_per_second": {"r²SCAN+rVV10": -0.9, "HSE06-D3(BJ)": -3.7, "rev-vdW-DF2": -1.5, "RPBE": -7.8, "ωB97M-V on a cluster": -3.5}, "spread_in_decades": 2.8}, {"celsius": 200, "log10_per_second": {"r²SCAN+rVV10": 1.8, "HSE06-D3(BJ)": -0.4, "rev-vdW-DF2": 1.3, "RPBE": -3.6, "ωB97M-V on a cluster": -0.3}, "spread_in_decades": 2.2}, {"celsius": 300, "log10_per_second": {"r²SCAN+rVV10": 3.6, "HSE06-D3(BJ)": 1.7, "rev-vdW-DF2": 3.2, "RPBE": -0.9, "ωB97M-V on a cluster": 1.9}, "spread_in_decades": 1.9}, {"celsius": 400, "log10_per_second": {"r²SCAN+rVV10": 4.8, "HSE06-D3(BJ)": 3.3, "rev-vdW-DF2": 4.5, "RPBE": 1.0, "ωB97M-V on a cluster": 3.4}, "spread_in_decades": 1.5}]}, {"of": "Backwards from the path's end over the saddle. The molecule can desorb instead, so this doesn't rank gases by how readily they react.", "rates": [{"celsius": 100, "log10_per_second": {"r²SCAN+rVV10": 2.0, "HSE06-D3(BJ)": null, "rev-vdW-DF2": null, "RPBE": null, "ωB97M-V on a cluster": null}}, {"celsius": 200, "log10_per_second": {"r²SCAN+rVV10": 3.8, "HSE06-D3(BJ)": null, "rev-vdW-DF2": null, "RPBE": null, "ωB97M-V on a cluster": null}}]}]}, "notes": ["A separate search over sites and conformers found no product of this equation alone that lies more than 0.05 eV below this path's.", "HSE06-D3(BJ)'s exact exchange is on VASP's coarser grid (PRECFOCK = Fast). "], "states": {"about": "All of these are r²SCAN+rVV10's, unless a key names another method. An atom's number is its place in the cell, and a bonded neighbour is any atom within about 1.3 times the sum of the covalent radii, which at a saddle can be a mere contact. Energies count from the surface before the step, with any arriving gas far away. An imaginary wavenumber is from DFT's curvature along a direction that the optimiser's model gave, so its size is roughly a lower limit. Stiff vibrations are the harmonic ones above 1300 cm⁻¹, of the atoms around the reacting bonds alone. A slab's gap and edges are those of the whole thin slab at its k-points, surface states and underside included, so they aren't the material's own. Where a molecule has no bound empty level, its LUMO is a state of its box. The dipole is the whole cell's, and is positive where its positive end is on top. Bader's charges are from VASP's smooth valence density, in basins that critic2 found, and in tests lay up to 0.23 e from those of our DFT code (about 6% of Si's, and 10% of H's). ", "in_order": [{"state": "the surface before the step", "is": "a minimum", "lengths_Å": {"W112–F116": 1.84}, "bonded_neighbours_Å": {"W112": "O105 1.83, F114 1.84, F116 1.84, F113 1.85, F115 1.86, F117 1.87", "F116": "W112 1.84"}, "bader_charges_e": {"W112": 3.39, "F116": -0.57}, "gap_eV": {"r²SCAN+rVV10": 3.34, "HSE06-D3(BJ)": 4.5}, "band_edges_from_the_vacuum_eV": {"r²SCAN+rVV10": {"highest_filled": -8.51, "lowest_empty": -5.16}, "HSE06-D3(BJ)": {"highest_filled": -9.4, "lowest_empty": -4.9}}, "dipole_e_Å": -0.3}, {"state": "the arriving gas", "is": "a molecule of C₄H₁₀O", "lengths_Å": {"O122–H132": 0.96}, "stiff_vibrations_per_cm": [1325, 3769], "bonded_neighbours_Å": {"O122": "H132 0.96, C119 1.44", "H132": "O122 0.96"}, "bader_charges_e": {"O122": -1.18, "H132": 0.61}, "homo_lumo_gap_eV": {"r²SCAN+rVV10": 6.19, "HSE06-D3(BJ)": 6.8}}, {"state": "the adsorbed complex", "is": "a minimum off the path, the lowest that was found with the gas whole, which may lie at another site", "energy_eV": -1.01, "lengths_Å": {"O122–H132": 0.98, "O122–H101": 1.73, "O122–H110": 1.79}, "stiff_vibrations_per_cm": [1391, 3498], "bonded_neighbours_Å": {"H101": "O97 0.99", "H110": "O107 0.97", "O122": "H132 0.98, C119 1.47", "H132": "O122 0.98"}, "bader_charges_e": {"H101": 0.67, "H110": 0.71, "O122": -1.23, "H132": 0.67, "sum over the atoms from the gas": 0.05}, "gap_eV": {"r²SCAN+rVV10": 2.65, "HSE06-D3(BJ)": 3.76}, "dipole_e_Å": -0.05}, {"state": "the path's start", "is": "a minimum", "energy_eV": -0.59, "lengths_Å": {"H132–F116": 1.9, "W112–O122": 2.18, "O122–H132": 0.97, "W112–F116": 1.92}}, {"state": "the saddle", "is": "a saddle", "energy_eV": 0.05, "lengths_Å": {"H132–F116": 1.06, "W112–O122": 1.96, "O122–H132": 1.32, "W112–F116": 2.29}, "angles_deg": {"O122–H132–F116": 135, "W112–F116–H132": 77, "H132–O122–W112": 87, "F116–W112–O122": 62}, "imaginary_wavenumber_per_cm": 328, "stiff_vibrations_per_cm": [2066], "bonded_neighbours_Å": {"W112": "O105 1.84, O122 1.96, F113 1.85, F115 1.85, F114 1.86, F117 1.94, F116 2.29", "F116": "H132 1.06, W112 2.29", "O122": "C119 1.48, W112 1.96", "H132": "F116 1.06"}, "bader_charges_e": {"W112": 3.31, "F116": -0.73, "O122": -1.1, "H132": 0.72}, "gap_eV": {"r²SCAN+rVV10": 3.63, "HSE06-D3(BJ)": 4.8}, "dipole_e_Å": -0.02}, {"state": "the path's end", "is": "a minimum", "energy_eV": -0.66, "lengths_Å": {"H132–F116": 0.93, "W112–O122": 1.83, "O122–H132": 2.05, "W112–F116": 3.74}, "stiff_vibrations_per_cm": [3874], "bonded_neighbours_Å": {"W112": "O122 1.83, O105 1.85, F114 1.86, F113 1.87, F117 1.88, F115 1.89", "F116": "H132 0.93", "O122": "C119 1.48, W112 1.83", "H132": "F116 0.93"}, "bader_charges_e": {"W112": 3.32, "F116": -0.78, "O122": -1.04, "H132": 0.76}, "gap_eV": {"r²SCAN+rVV10": 3.69, "HSE06-D3(BJ)": 4.86}, "dipole_e_Å": 0.1}, {"state": "the surface after the step", "is": "a minimum", "lengths_Å": {"W112–O122": 1.8}, "bonded_neighbours_Å": {"W112": "O122 1.80, O105 1.86, F114 1.86, F113 1.86, F117 1.88, F115 1.90", "O122": "C119 1.46, W112 1.80"}, "bader_charges_e": {"W112": 3.31, "O122": -1.01}, "gap_eV": {"r²SCAN+rVV10": 3.87, "HSE06-D3(BJ)": 5.05}, "band_edges_from_the_vacuum_eV": {"r²SCAN+rVV10": {"highest_filled": -8.09, "lowest_empty": -4.22}, "HSE06-D3(BJ)": {"highest_filled": -9.0, "lowest_empty": -3.95}}, "dipole_e_Å": 0.0}, {"state": "the leaving gas", "is": "a molecule of HF", "lengths_Å": {"H132–F116": 0.92}, "stiff_vibrations_per_cm": [4046], "bonded_neighbours_Å": {"F116": "H132 0.92", "H132": "F116 0.92"}, "bader_charges_e": {"F116": -0.75, "H132": 0.75}, "homo_lumo_gap_eV": {"r²SCAN+rVV10": 9.72, "HSE06-D3(BJ)": 10.72}}]}, "structures": {"about": "Positions in Å of the reacting groups and the atoms that hold them, with the vacuum along +z. The slab is periodic in its plane, so two bonded atoms may be printed a cell apart. The minima and saddles are r²SCAN+rVV10's.", "the path's start": "O105 4.90 11.78 14.25; W112 4.35 12.32 15.93; F113 3.93 13.10 17.55; F114 5.51 11.15 16.82; F115 3.32 10.79 16.19; F116 4.37 14.11 15.24; F117 2.55 12.74 15.32; C118 7.86 12.57 17.88; C119 7.74 12.94 16.42; C120 8.16 11.83 15.48; C121 8.47 14.24 16.13; O122 6.30 13.28 16.16; H123 8.92 12.43 18.12; H124 7.34 11.64 18.10; H125 7.46 13.36 18.52; H126 7.60 10.92 15.66; H127 8.04 12.13 14.44; H128 9.22 11.61 15.64; H129 8.33 14.55 15.08; H130 8.13 15.04 16.79; H131 9.54 14.10 16.27; H132 6.24 14.10 15.63", "the saddle": "O105 4.90 11.74 14.23; W112 4.47 12.18 15.97; F113 3.90 13.08 17.48; F114 5.57 10.96 16.84; F115 3.39 10.70 16.23; F116 4.56 14.31 15.15; F117 2.75 12.75 15.27; C118 7.79 12.73 17.86; C119 7.60 13.02 16.38; C120 8.15 11.91 15.49; C121 8.19 14.37 16.00; O122 6.16 13.18 16.12; H123 8.86 12.72 18.09; H124 7.37 11.76 18.13; H125 7.32 13.51 18.46; H126 7.72 10.94 15.74; H127 7.96 12.13 14.44; H128 9.23 11.85 15.64; H129 8.00 14.60 14.95; H130 7.76 15.16 16.62; H131 9.27 14.35 16.15; H132 5.54 14.16 15.51", "the path's end": "O105 4.83 11.62 14.17; W112 4.59 11.78 16.00; F113 4.15 11.98 17.80; F114 5.64 10.30 16.41; F115 3.17 10.53 15.88; F116 5.04 15.25 14.70; F117 3.36 13.16 15.69; C118 7.68 12.75 17.90; C119 7.49 13.03 16.42; C120 8.21 12.02 15.54; C121 7.85 14.46 16.05; O122 6.04 12.87 16.16; H123 8.73 12.87 18.16; H124 7.37 11.73 18.14; H125 7.09 13.45 18.50; H126 7.95 11.00 15.80; H127 7.98 12.20 14.48; H128 9.29 12.15 15.67; H129 7.68 14.65 14.99; H130 7.27 15.17 16.64; H131 8.91 14.62 16.25; H132 5.41 14.60 15.24"}, "notes_on_the_results": {"doubts": ["The path's start lies 0.42 eV above the adsorbed complex. No path up to it was converged, so a higher saddle may lie there. Or a much easier way may start from that complex."]}, "run_times": ["search for the lowest product with the learned potential PET-MAD and D3(BJ), 2 runs (119 to 132 atoms): 458 to 883 s each on 16 vCPUs (AMD EPYC, Intel Xeon).", "first guesses at the step's saddles with the learned potential PET-MAD and D3(BJ), 2 runs (119 to 132 atoms): 653 to 736 s each on 16 vCPUs (AMD EPYC).", "relaxations with a learned potential, and not DFT, 3 runs (117 to 132 atoms): 43 to 79 s each on one shared H100.", "checks of the proposed structures with the learned potential PET-MAD and D3(BJ), 3 runs (119 to 132 atoms): 50 to 1,838 s each on 8 vCPUs (AMD EPYC).", "search for the step's paths with the learned potential PET-MAD and D3(BJ) (132 atoms): 14,106 s on 16 vCPUs (AMD EPYC).", "searches for saddles and their ends with a learned potential, and not DFT, 3 runs (132 atoms): 40 to 302 s each on one shared H100.", "single points of a molecule or a capped cluster in HSE06-D3(BJ), ωB97M-V, r²SCAN+rVV10, in a triple-zeta basis, in PySCF, 3 runs (2 to 15 atoms): 6 to 70 s each on 8 vCPUs (AMD EPYC).", "single points of a molecule or a capped cluster in HSE06-D3(BJ), ωB97M-V, r²SCAN+rVV10, in a triple-zeta basis, in PySCF, 4 runs (21 to 23 atoms): 229 to 245 s each on 16 vCPUs (AMD EPYC, Intel Xeon)."]}